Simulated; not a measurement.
{"formula": "Nd2CuGe2O8", "space_group": "Cm", "property": "altermagnetism and spin splitting", "method": {"name": "r²SCAN+U (U = 3 eV on Cu)", "program": "our DFT code", "known_error": "Its classing of a given order agreed with a second analysis for all 137 antiferromagnets in our tests, and r²SCAN overstated the largest splitting by 40% in the one metal that we set against photoemission (Yang et al., arXiv:2405.12575)."}, "notes": ["These values belong to the calculated collinear order, which may well not be the real one, and another order would have others.", "A mean splitting is over a k-mesh with points where symmetry allows no splitting, which in our tests made it typically 5% too low, and can hide most of a small one.", "The class leaves out the moments of the 4f electrons that are held in the core, and so holds only while those have no order of their own.", "The remaining notes are on the crystal's structure and ground state.", "Nd is calculated as trivalent, with its 4f electrons held in the core, so their moment and levels are left out. Its PAW file is pslibrary's, regenerated with an added f projector that was set by agreement with VASP.", "In our tests on ten oxides and oxychlorides of divalent Cu, the gap in r²SCAN with a U missed measured ones by 0.4 eV on average, and was from 1.0 too narrow to 0.4 too wide.", "r²SCAN+U can choose the wrong magnetic order, or give one to a crystal that really has none."], "structure": {"cell": {"a": 9.809, "b": 15.372, "c": 5.167, "beta": 120.83}, "sites": [["Nd", "4b", 0, 0.1201, 0], ["Nd", "4b", 0.0018, 0.3791, 0.484], ["Cu", "4b", 0.2086, 0.293, 0.1833], ["Ge", "2a", 0.2449, 0, 0.7819], ["Ge", "2a", 0.739, 0, 0.186], ["Ge", "4b", 0.2589, 0.2105, 0.733], ["O", "2a", 0.0767, 0, 0.8188], ["O", "2a", 0.4094, 0, 0.1481], ["O", "2a", 0.58, 0, 0.8085], ["O", "2a", 0.91, 0, 0.1547], ["O", "4b", 0.0961, 0.2408, 0.3718], ["O", "4b", 0.2325, 0.4065, 0.3815], ["O", "4b", 0.2437, 0.0924, 0.5706], ["O", "4b", 0.2476, 0.1726, 0.0494], ["O", "4b", 0.2536, 0.3254, 0.8842], ["O", "4b", 0.4388, 0.2318, 0.7461]], "relaxed_in": "r²SCAN+U (U = 3 eV on Cu)", "starting_structure": "a calculated one from the Materials Project"}, "values": {"is_altermagnet_without_4f_moments": true, "largest_spin_moment_within_a_sphere_without_4f_moments_μB": 0.67, "wave_type": "d", "mean_splitting_in_the_top_1_eV_of_filled_states_eV": 0.012, "mean_splitting_in_the_bottom_1_eV_of_empty_states_eV": 0.002, "largest_splitting_in_those_filled_states_eV": 0.08, "is_clearly_below_other_sorts_of_order": false, "best_other_order_less_best_altermagnet_meV_per_magnetic_atom": -0.1}, "ground_state": {"method": "r²SCAN+U", "program": "our DFT code", "energy_above_hull_meV_per_atom": 0, "magnetic_order_without_4f_moments": "antiferromagnetic"}, "notes_on_the_results": {"notes": ["In the calculated order, spins are opposed in all of the Cu–Cu pairs at 5.08 Å and in all at 5.15 Å. The real crystal's pattern can be another.", "It is an altermagnet, of d-wave type. No translation or inversion takes one spin's atoms to the other's, but a mirror does. So the two spins' bands are split, with a sign that changes across two surfaces through Γ. Of the orders that were searched, the best that isn't an altermagnet lies within 0.5 meV per Cu of it, which is too close to rank. That compares the best order of each sort on the structure and k-points of the search's rougher runs, and so leaves out what each gains by relaxing. The two oppose about the same shares of the near pairs of spins, so a list of orders by those shares may show them as one. An order that alternates from cell to cell is no altermagnet. For each of the 5 distinct ways to double the cell, the one that is most like this order was also run, with no atom moved from this order's own relaxed structure. The lowest of those, which alternates across the (001) planes, lies within 0.5 meV per Cu of it, which is too close to rank. The energy that is given for the best other order counts the lowest of the doubled cells too.", "The splittings leave out spin–orbit coupling, and are between each band and the same band of the other spin at its k-point. The largest splitting found in the top 1 eV of the filled states is 0.080 eV, between −0.95 and −0.87 eV from the valence top, at the zone-boundary point k = (0.5, 0.5, 0). Bands are paired in order of energy, which understates a splitting where they cross. Here k is in the reciprocal axes of the conventional cell."]}, "run_times": {"this_property": ["Our DFT code, r²SCAN+U single point, 6 runs (spin-polarised): from 38 s (26 atoms, 72 k-points) to 1.9 min (52 atoms, 36 k-points) on 16 vCPUs (AMD EPYC), summing to 8.6 min."]}}